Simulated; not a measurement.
{"formula": "Pb2HgCrO6", "space_group": "P-1", "property": "Bader charges", "method": {"name": "r²SCAN+rVV10, with Bader's analysis of the density", "program": "our DFT code", "known_error": "In our tests on over 100 crystals, our DFT code's and VASP's mean charges of an element differed by 0.01 e in the median, and by about 0.3 e at most, in perchlorates, where our DFT code's match a calculation with all the electrons."}, "notes": ["Sites are numbered by element in the order of the structure's list, and are given only where an element's atoms differ by 0.05 e or more.", "A Bader charge is not an oxidation state: in a salt it's usually smaller, and in an alloy it also counts how the atoms share the space.", "Our own script averages the atoms' charges, and gives any maximum of the density on a bond between two like atoms of a non-metal or metalloid to those atoms.", "The values leave out spin–orbit coupling.", "The remaining notes are on the crystal's structure and ground state.", "The gap in r²SCAN+rVV10 is typically 20 to 30% too narrow, by our tests."], "structure": {"cell": {"a": 6.474, "b": 7.152, "c": 7.609, "alpha": 91.83, "beta": 92.36, "gamma": 111.58}, "sites": [["Pb", "2i", 0.1787, 0.2487, 0.3932], ["Pb", "2i", 0.221, 0.2453, 0.8657], ["Hg", "2i", 0.3134, 0.7999, 0.3669], ["Cr", "2i", 0.2995, 0.7351, 0.8519], ["O", "2i", 0.0537, 0.8906, 0.3678], ["O", "2i", 0.1622, 0.8898, 0.8701], ["O", "2i", 0.1584, 0.5501, 0.7097], ["O", "2i", 0.326, 0.6379, 0.0395], ["O", "2i", 0.4181, 0.2735, 0.625], ["O", "2i", 0.45, 0.1482, 0.2163]], "relaxed_in": "r²SCAN+rVV10", "starting_structure": "a measured one from the Crystallography Open Database"}, "values": {"mean_charges_e": {"Pb": 1.45, "Hg": 1.0, "Cr": 2.16, "O": -1.01}, "charges_of_unlike_sites_e": {"O1": -1.1, "O2": -1.01, "O3": -0.94, "O4": -0.94, "O5": -1.1, "O6": -0.96}, "mean_basin_volumes_Å3": {"Pb": 22.5, "Hg": 21.7, "Cr": 7.2, "O": 14.9}}, "ground_state": {"method": "r²SCAN+rVV10", "program": "our DFT code", "energy_above_hull_meV_per_atom": 0, "magnetic_order": "none"}, "run_times": {"this_property": ["Our DFT code, r²SCAN+rVV10 single point with Bader charges (20 atoms, 120 k-points): 24 s on 16 vCPUs (AMD EPYC)."]}}